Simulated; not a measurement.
{"formula": "Cs2LiAl3F12", "space_group": "R-3m", "property": "Raman spectrum", "method": {"name": "harmonic modes at Γ, from force constants, Born charges and Raman tensors by perturbation theory in r²SCAN, with Placzek's formula for a powder's areas at 532 nm and 300 K, off resonance", "program": "The DFT code, with our own scripts for the modes, their symmetries and their areas", "known_error": "In our tests on 40 insulators, half of 110 measured Raman lines were met within 1.4%, and nine in ten within 7%; the line of largest area was the one that is measured strongest in 8 of 10 crystals (whose spectra we took from memory), and no efficiency was set against a measured one."}, "notes": ["Strongest means of largest area. Widths aren't calculated, and a narrow line may stand taller.", "Only a few kinds of bond are examined in naming a mode's motion, so it may also stretch others.", "The remaining notes are on the crystal's structure and ground state.", "The gap of a halide in r²SCAN is typically 25 to 35% too narrow, by our tests."], "structure": {"cell": {"a": 6.974, "c": 17.488}, "sites": [["Cs", "6c", 0, 0, 0.373], ["Li", "3a", 0, 0, 0], ["Al", "9d", 0.5, 0, 0.5], ["F", "18h", 0.1255, 0.8745, 0.1821], ["F", "18h", 0.1385, 0.8615, 0.9317]], "relaxed_in": "r²SCAN", "starting_structure": "a measured one from the Crystallography Open Database"}, "values": {"lines_allowed_by_symmetry": 12, "strongest_line_cm-1": 546, "strongest_line_percent_of_area": 59, "strongest_line_efficiency_1e-9_per_cm_per_sr": 7.0, "total_efficiency_1e-9_per_cm_per_sr": 12, "lines": [{"frequency_cm-1": 58, "symmetry": "Eg", "area_percent_of_strongest": 3, "kinetic_energy_and_motion": "Cs 98%"}, {"frequency_cm-1": 63, "symmetry": "A1g", "area_percent_of_strongest": "<1", "kinetic_energy_and_motion": "Cs 97%"}, {"frequency_cm-1": 105, "symmetry": "Eg", "area_percent_of_strongest": 2, "kinetic_energy_and_motion": "F 99%"}, {"frequency_cm-1": 160, "symmetry": "A1g", "area_percent_of_strongest": "<1", "kinetic_energy_and_motion": "F 97%"}, {"frequency_cm-1": 219, "symmetry": "Eg", "area_percent_of_strongest": 4, "kinetic_energy_and_motion": "F 100%"}, {"frequency_cm-1": 231, "symmetry": "Eg", "area_percent_of_strongest": 37, "kinetic_energy_and_motion": "F 100%"}, {"frequency_cm-1": 353, "symmetry": "A1g", "area_percent_of_strongest": 4, "kinetic_energy_and_motion": "F 100%"}, {"frequency_cm-1": 361, "symmetry": "Eg", "area_percent_of_strongest": 2, "kinetic_energy_and_motion": "F 100%"}, {"frequency_cm-1": 392, "symmetry": "A1g", "area_percent_of_strongest": 14, "kinetic_energy_and_motion": "F 100%"}, {"frequency_cm-1": 439, "symmetry": "Eg", "area_percent_of_strongest": 2, "kinetic_energy_and_motion": "F 100%; stretches Al–F"}, {"frequency_cm-1": 546, "symmetry": "A1g", "area_percent_of_strongest": 100, "kinetic_energy_and_motion": "F 100%; stretches Al–F"}, {"frequency_cm-1": 616, "symmetry": "Eg", "area_percent_of_strongest": "<1", "kinetic_energy_and_motion": "F 100%; stretches Al–F"}], "optical_modes_by_where_symmetry_allows_them": {"Raman": "5A1g + 7Eg", "infrared": "7A2u + 10Eu", "neither Raman nor infrared": "3A1u + 2A2g"}, "mean_electronic_permittivity": 2.07}, "ground_state": {"method": "r²SCAN", "program": "dft", "energy_above_hull_meV_per_atom": 0, "magnetic_order": "none"}, "notes_on_the_results": {"notes": ["In the vibration at 546 cm⁻¹, with the largest move of an atom taken as 0.1 Å, the first-order changes of length include 0.00 to +0.10 Å for Al–F (1.75 to 1.84 Å long, and changing most at 1.75), −0.08 Å for Li–F (2.06 Å long) and −0.04 to −0.01 Å for Cs–F (3.02 to 3.54 Å long, and changing most at 3.02).", "For the three strongest lines, the sites with at least 15% of the kinetic energy are: F2 (99%) in the A1g line at 546 cm⁻¹; F2 (84%) and F1 (16%) in the Eg line at 231 cm⁻¹; F1 (68%) and F2 (32%) in the A1g line at 392 cm⁻¹. An element's sites are numbered in the structure's order.", "A separate calculation of its harmonic spectrum, by frozen waves, found no imaginary mode at its own wavevectors."]}, "run_times": {"this_property": ["r²SCAN DFPT Γ-point phonons, permittivity and Born charges with their ground state (18 atoms, 50 k-points, further k-points of its own for the field's response): 27 s on 16 vCPUs (AMD EPYC).", "r²SCAN DFPT Raman tensors and χ⁽²⁾ with their ground state (18 atoms, 3×3×3 k-mesh, further k-points of its own for the field's response): 28 s on 16 vCPUs (Intel Xeon).", "Together these used 15 vCPU-minutes."]}}